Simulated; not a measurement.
{"formula": "Zr2Cu2GeSiAs2", "space_group": "P-4m2", "property": "electric field gradients and quadrupole couplings", "method": {"name": "r²SCAN", "program": "dft", "known_error": "In our tests on 74 crystals, 83 quadrupole couplings of various elements lay typically 10% from the measured ones, and within 25% four times in five, though small ones can be far off."}, "notes": ["The gradients are for atoms at rest. Vzz is the tensor's principal value of largest size. A coupling is the size of eQVzz/h, for the isotope's tabulated quadrupole moment Q (Stone, IAEA, INDC(NDS)-0833, 2021). A site's number counts its element's sites in the structure's order."], "caution": "Some of these results are doubtful; see the notes after them.", "values": {"sites": {"Zr": {"Vzz_1e21_V_per_m2": 1.48, "asymmetry": 0.48, "isotope": "91Zr", "quadrupole_coupling_size_MHz": 6.29, "highest_NQR_line_MHz": 1.81}, "Cu1": {"Vzz_1e21_V_per_m2": 1.48, "asymmetry": 0.0, "Vzz_axis": "along c", "isotope": "63Cu", "quadrupole_coupling_size_MHz": 7.89, "highest_NQR_line_MHz": 3.94}, "Cu2": {"Vzz_1e21_V_per_m2": 1.49, "asymmetry": 0.0, "Vzz_axis": "along c", "isotope": "63Cu", "quadrupole_coupling_size_MHz": 7.95, "highest_NQR_line_MHz": 3.98}, "Ge": {"Vzz_1e21_V_per_m2": -13.6, "asymmetry": 0.0, "isotope": "73Ge", "quadrupole_coupling_size_MHz": 64.4, "highest_NQR_line_MHz": 10.7}, "Si": {"Vzz_1e21_V_per_m2": -5.87, "asymmetry": 0.0}, "As": {"Vzz_1e21_V_per_m2": 9.64, "asymmetry": 0.0, "isotope": "75As", "quadrupole_coupling_size_MHz": 72.5, "highest_NQR_line_MHz": 36.2}}}, "structure": {"cell": {"a": 3.68, "c": 9.692}, "sites": [["Zr", "2g", 0, 0.5, 0.276], ["Cu", "1a", 0, 0, 0], ["Cu", "1b", 0.5, 0.5, 0], ["Ge", "1c", 0.5, 0.5, 0.5], ["Si", "1d", 0, 0, 0.5], ["As", "2g", 0, 0.5, 0.8253]], "relaxed_in": "r²SCAN", "starting_structure": "a calculated one from the Open Quantum Materials Database"}, "ground_state": {"method": "r²SCAN", "program": "dft", "energy_above_hull_meV_per_atom": 24, "magnetic_order": "none"}, "notes_on_the_results": {"notes": ["By Löwdin's projections, Cu1's d orbitals hold 9.76 electrons, and dxy + dx²−y² − (dxz + dyz)/2 − dz² is +0.02, with z along the axis of Vzz; Cu2's d orbitals hold 9.76 electrons, and dxy + dx²−y² − (dxz + dyz)/2 − dz² is +0.02, with z along the axis of Vzz. These counts move charge from anions to cations, so they compare only between sites with like neighbours, and to about 0.03 electron. A positive imbalance makes Vzz more positive, but uneven p orbitals, which aren't counted, often outweigh it.", "At Zr, Ge, Si and As, a coarser mesh of k-points may change the gradient by up to a quarter, or by 0.04 × 10²¹ V/m² where it is small."]}, "run_times": {"this_property": ["r²SCAN single point with electric field gradients (8 atoms, 2,904 k-points): 28 s on 16 vCPUs (AMD EPYC).", "r²SCAN single point with electric field gradients (8 atoms, 1,440 k-points): 39 s on 4 vCPUs (AMD EPYC).", "r²SCAN single point (8 atoms, 726 k-points): 38 s on 4 vCPUs (AMD EPYC).", "Together these used 13 vCPU-minutes."]}}